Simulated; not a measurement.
{"formula": "RbSmO2", "space_group": "R-3m", "property": "point defect", "of": {"defect": "Sm vacancy"}, "method": {"name": "HSE06 supercell at one k-point, with the atoms held where r²SCAN left them after a search in PBEsol, and corrected for its size", "program": "VASP 6.6.1, with our DFT code for the band gap and the permittivities, and pydefect 0.10.1 for the correction", "known_error": "This sort of defect wasn't checked systematically, but donors' levels deeper than 0.1 eV were 0.3 eV from measured ones on average, and anion vacancies' 0.5 eV; it binds localised holes less deeply than our study in r²SCAN, by up to 2 eV in the widest gaps."}, "notes": ["Charges from +3 to −3 were calculated, in a supercell of 48 atoms whose images lie 9.9 Å apart. There, at one mean-value k-point, away from Γ, VASP relaxed 41 defect structures with PBEsol, and then, with r²SCAN, the best at each charge that the defect held. A relaxation stops, often at its first step in the second functional, once it is predicted to gain under 4 meV more in the first or 8 meV in the second, and that gain is counted. One that runs out of steps may have up to 50 meV left. The size correction (after Kumagai and Oba) uses a static permittivity of 10.3 to 19.0 by axis.", "The remaining notes are on the crystal's structure and ground state.", "Sm is calculated as trivalent, with its 4f electrons held in the core, so their moment and levels are left out. Its PAW file is pslibrary's, regenerated with an added f projector that was set by agreement with VASP.", "Sm's empty 4f level may really lie below the conduction band, and narrow the gap.", "The gap in r²SCAN is usually too narrow, unless a real 4f level lies inside it."], "caution": "Some of these results are doubtful; see the notes after them.", "structure": {"cell": {"a": 3.582, "c": 19.619}, "sites": [["Rb", "3a", 0, 0, 0], ["Sm", "3b", 0, 0, 0.5], ["O", "6c", 0, 0, 0.2267]], "relaxed_in": "r²SCAN", "starting_structure": "a measured one from the Crystallography Open Database"}, "values": {"stable_charges": null, "transition_levels": null}, "ground_state": {"method": "r²SCAN", "program": "our DFT code", "energy_above_hull_meV_per_atom": 0, "magnetic_order_without_4f_moments": "none"}, "notes_on_the_results": {"notes": ["VASP then ran HSE06 on six of the defect's structures and on the perfect cell, with the atoms held. Those are the states that were stable in r²SCAN or might become so, and the hybrid hasn't tested any other charge. The valence-band top is the perfect cell's highest level, moved by r²SCAN's step from its k-point to the true top, and the gap of 4.9 eV is HSE06's by our DFT code. The 4f electrons of Sm are held in the core, so any band edge, level or trapping that they would bring is left out.", "Its levels in HSE06 aren't settled, since not every run finished soundly.", "Counting from the valence-band top, the study from r²SCAN's energies, in the same gap, has (+1/0) at 0.77 eV; (0/−2) unsettled at 1.04 eV; (−2/−3) at 1.89 eV. That study's energy at a charge of −2 isn't plain r²SCAN's, whose self-interaction tends to spread a carrier. The trapped hole's energy is taken from its orbital, as calculated in the same structure without that carrier. Not all of that study's levels are settled.", "These further numbers aren't settled. By HSE06's own states, at +1, 0, −1, −2 and −3, (+1/0) lies 1.13 eV above the valence-band top, (0/−1) lies 1.20 eV above the valence-band top, (−1/−2) lies 1.34 eV above the valence-band top and (−2/−3) lies 1.55 eV above the valence-band top.", "Another form of this crystal is 1 meV per atom lower, so this one may be unstable to a distortion that this supercell can't hold."]}, "run_times": {"this_property": ["Our DFT code, r²SCAN single point (4 atoms, 196 k-points): 5 s on 4 vCPUs (Intel Xeon).", "Our DFT code, HSE06 single point with band energies (4 atoms, 81 k-points, bands at 3 k-points): 22 s on 16 vCPUs (Intel Xeon).", "Our DFT code, r²SCAN single point with band energies (4 atoms, 256 k-points, bands at 4 k-points): 4 s on 4 vCPUs (Intel Xeon).", "Our DFT code, r²SCAN DFPT Γ-point phonons, permittivity and Born charges with their ground state (4 atoms, 196 k-points, 256-point k-mesh for the field's response in a reduced basis, 672-point k-mesh for the sum of the electric susceptibility): 3.6 min on 4 vCPUs (Intel Xeon).", "pydefect, finite-size charge corrections, 57 runs: 1 to 4 s each on 4 vCPUs, summing to 2.0 min.", "Its runs, timed or not, include those on the perfect crystal, and the semilocal search for the defect's structures."]}}